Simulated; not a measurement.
{"material": "perovskite SrTiO₃ with 1 Al for Ti and 1 Ta for Ti in 4 formula units, in the lowest arrangement found, stress-free", "wanted": "its permittivity, soft modes and gap, as a capacitor's dielectric", "series": ["perovskite SrTiO₃ with n times 1 Al for Ti and 1 Ta for Ti, in the lowest arrangement found, stress-free: the share changes", "perovskite SrTiO₃ with 1 Al for Ti and 1 M for Ti in 4 formula units, in the lowest arrangement found, stress-free: M changes", "perovskite SrTiO₃ with 1 Al for Ti in 4 formula units, made neutral, in the lowest arrangement found, stress-free: what makes it neutral changes", "perovskite SrTiO₃ with 1 M for Ti and 1 Ta for Ti in 4 formula units, in the lowest arrangement found, stress-free: M changes"], "method": "Plane-wave PAW DFT in VASP 6.6.1 (a patched build, r10), at 0 K and without spin, in a neutral periodic cell, Sr₄Ti₂AlTaO₁₂. It has a cutoff of 600 eV, mostly the GW potentials, a correction for Pulay stress, and 16 k-points, moved a quarter of a step off Γ. The learned potential PET-MAD relaxed all 3 distinct arrangements of the added and missing atoms. It then searched for distortions from 40 shaken starts, and PBEsol relaxed its lowest 3 minima and went on from the lowest. As the cell repeats, its added Ta and Al atoms form endless rows of sites under 4 Å apart. Each functional relaxed the atoms and the lattice itself, and went on downhill wherever a vibration at Γ was unstable, alone or with a strain, whose stiffness was taken from the learned potential. So only distortions with this cell's period were tried. Force constants are by central differences: along all 57 directions in PBEsol, and along the soft and polar ones (12 in r²SCAN+rVV10 and 16 in the LDA) in the others, with PBEsol's between the rest. Optical permittivities and Born charges are by perturbation theory, which VASP doesn't have for meta-GGAs. So each permittivity that is labelled r²SCAN+rVV10 has that functional's structure and forces, but PBEsol's optical part and Born charges on that structure. For fields of 1 MV/cm, the atoms are relaxed at fixed strain under the field's forces on their zero-field Born charges, with the symmetry that the field leaves. Gaps are on a finer mesh through Γ. A hybrid's is for the r²SCAN+rVV10 structure, as PBEsol's gap there plus the hybrid's change from it on a coarse mesh. The dielectric-dependent hybrid is PBE0 with its share of exact exchange set to 1 over PBEsol's mean optical permittivity there.", "definitions": "Permittivities are relative and at fixed strain, for one domain with classical ions at 0 K, and have no part from moving walls, hopping defects or carriers. a, b and c are the conventional axes of the ideal perovskite structure, as this cell deforms them. Where it shears them, values along a, b and c are along the three perpendicular directions that lie nearest to them. A mean is a third of the trace. A numerical range is for every force constant being 0.1 eV/Å² stiffer or softer, and a permittivity is given as over a value where a direction that carries a dipole is too flat to resolve. The permittivity between two fields is the change in electric displacement over the change in field, each applied to the relaxed cell. An axis's soft mode is the lowest transverse vibration that gives at least a tenth of the ions' permittivity along it, or else the one that gives most. Where several give about a tenth, a slight change in the forces can change which that is. A negative frequency is an imaginary one. A polar distortion is one that allows a polarisation which the ions on their ideal sites wouldn't, and may be only a dopant's off-centring. Shifts are from the nearest ideal sites, less the anions' mean shift. Their polarisation has no part from the electrons, and includes that of the atoms that move around a dopant or vacancy, which isn't ferroelectricity. Space groups hold within 0.012 Å, and coordinations are Hoppe's effective ones. A cell's framework is the bonds of the cations on Ti's sites, up to 1.3 times each one's mean length. The cell counts as its phase while it keeps most of the ideal framework's bonds, gains few others, and keeps roughly its shape, so it may be tilted, distorted, or rebuilt around a dopant.", "known_errors": ["Against measurements, where the first method is judged by marks that were set beforehand. In these checks alone, a cell with any polar distortion counts as having a 1/ε of 0, since none of the measured crystals is ferroelectric.", "1/ε of titanates and KTaO₃ at room temperature, in r²SCAN+rVV10, PBEsol and the LDA: 5 values are off by a mean 46%, 61% and 32%, or with signs −43%, −61% and −12% (mark 20%). That misses. Scored again afterwards, with each polar cell's own permittivity: 5 values are off by a mean 36%, 42% and 32%, or with signs −33%, −41% and −12%.", "1/ε of rutile, titanates and BaZrO₃ under 50 K, in r²SCAN+rVV10, PBEsol and the LDA: 6 values are off by a mean 32%, 49% and 31%, or with signs −27%, −49% and −2.7% (mark 20%). That misses.", "1/ε between undoped oxides or their axes, in r²SCAN+rVV10, PBEsol and the LDA: 20 changes are off by 23%, 24% and 26% of their mean size (mark 50%); the sign is right in 20, 20 and 20 of 20 (mark 80%). That passes. Scored again afterwards, with each polar cell's own permittivity: 20 changes are off by 24%, 26% and 26% of their mean size; the sign is right in 20, 19 and 20 of 20.", "1/ε with doping or alloying, in rutile, perovskites and MgO, where Al in rutile has only a sign, in r²SCAN+rVV10, PBEsol and the LDA: 7 changes are off by 132%, 122% and 136% of their mean size (mark 50%); the sign is right in 8, 5 and 7 of 10 (mark 80%). That misses. Scored again afterwards, with each polar cell's own permittivity: 7 changes are off by 62%, 72% and 63% of their mean size; the sign is right in 8, 6 and 7 of 10.", "Whether a crystal, alloy or strained film is ferroelectric when cold, in r²SCAN+rVV10, PBEsol and the LDA: it's right in 17, 15 and 17 of 19 (mark 80%). That passes.", "SrTiO₃'s permittivity between ±1 MV/cm at room temperature, from a fit that is probably extrapolated, and which of two directions in rutile a field lowers more, in r²SCAN+rVV10, PBEsol and the LDA: 1 value is off by 39%, 54% and 17%, or with signs 39%, 54% and 17% (mark 30%); the sign is right in 1, 1 and 1 of 1 (mark 100%). That misses.", "Undoped oxides' soft modes at room temperature, in r²SCAN+rVV10, PBEsol and the LDA: 11 values are off by a mean 17%, 27% and 15%, or with signs −14%, −27% and −9% (mark 15%). That misses.", "Undoped oxides' lattice constants at room temperature, in r²SCAN+rVV10, PBEsol and the LDA: 12 values are off by a mean 0.2%, 0.3% and 1.2%, or with signs −0.2%, −0.3% and −1.2% (mark 0.5%). That passes.", "Undoped oxides' optical permittivity, which for the first method is PBEsol's on its structure, in r²SCAN+rVV10, PBEsol and the LDA: 7 values are off by a mean 15%, 16% and 15%, or with signs 15%, 16% and 15% (mark 10%). That misses.", "Undoped oxides' gaps, mostly optical ones, in HSE06, the dielectric-dependent hybrid, r²SCAN+rVV10, PBEsol and the LDA: 18 values are off by a mean 8%, 6%, 29%, 42% and 40%, or with signs −2.6%, 3.0%, −29%, −42% and −40% (mark 10%); 11 changes are off by 38%, 20%, 38%, 48% and 43% of their mean size (mark 50%); the sign is right in 10, 11, 10, 9 and 10 of 11 (mark 80%). That passes.", "Undoped SrTiO₃ is slightly ferroelectric here in r²SCAN+rVV10 and PBEsol, but not in the LDA, so a change that undoes this can raise its permittivity. The real crystal isn't polar even when cold, because of its ions' quantum motion, which is left out here.", "A ferroelectric cell's permittivity is that of one frozen domain. So a dopant or strain that makes it more polar can lower it here, and yet raise it at room temperature, by bringing the Curie point nearer. No such permittivity has a check against measurements.", "A finer k-mesh moved a soft mode's force constant by up to 0.1 eV/Å² in rutile, anatase and SrTiO₃, which is about 3% of a permittivity of 100, and 30% of one of 1,000. Equivalent axes can differ by as much. Four cases were repeated whole on finer meshes, which moved their gaps by under 1%.", "In the first 63 repeats in Quantum ESPRESSO, with other potentials, PBEsol's 1/ε differed by a median 3%. Soft crystals differed more: KTaO₃'s permittivity was about 330 here and 2,500 there, and BaO's 109 and 75.", "A doped cell is one arrangement, and not an average over them. So the arrangement, and the cell's shape, can decide the sign of a change, and of a trend with the share.", "The learned potential slightly favours polar forms. Of the first 135 cells that were searched again from another seed, two ended lower, by 1 and 4 meV per formula unit. "], "doubts": ["Some of these results are doubtful; see the notes after them."], "static_permittivity_along_a_b_c": {"r²SCAN+rVV10": [60.9, 60.9, 176], "LDA": [56.4, 56.4, 98.7]}, "mean_static_permittivity": {"r²SCAN+rVV10": 99.1, "LDA": 70.5}, "optical_permittivity_along_a_b_c": {"LDA": [5.29, 5.29, 5.43]}, "soft_mode_along_a_b_c_per_cm": {"r²SCAN+rVV10": [104, 104, 83], "LDA": [132, 132, 109]}, "its_share_of_the_ions'_permittivity": {"r²SCAN+rVV10": [0.11, 0.11, 0.89], "LDA": [0.14, 0.14, 0.77]}, "gap_eV": {"r²SCAN+rVV10": 2.16, "LDA": 1.85, "HSE06": 3.26, "dielectric-dependent hybrid": 3.46}, "dielectric-dependent_hybrid's_share_of_exact_exchange": 0.188, "space_group": {"r²SCAN+rVV10": "P4/m", "PBEsol": "P4/m", "LDA": "P4/m"}, "a_b_c_A": {"r²SCAN+rVV10": [3.874, 3.874, 3.917], "LDA": [3.833, 3.833, 3.886]}, "angles_deg": {"r²SCAN+rVV10": [90.0, 90.0, 90.0], "LDA": [90.0, 90.0, 90.0]}, "volume_per_formula_unit_A3": {"r²SCAN+rVV10": 58.8, "LDA": 57.08}, "mean_polar_shift_of_Ti_along_a_b_c_A": {"r²SCAN+rVV10": [0.0, 0.0, 0.0], "LDA": [0.0, 0.0, 0.0]}, "mean_angle_at_the_anions_that_join_octahedra_deg": {"r²SCAN+rVV10": 172.6, "LDA": 171.5}, "what_explains_them_in_r²SCAN+rVV10": {"by_element": {"Sr": {"mean_bond_A": 2.702, "shortest_bond_A": 2.629, "coordination": 10.9, "largest_shift_A": 0.15}, "Ta": {"mean_bond_A": 1.977, "shortest_bond_A": 1.977, "coordination": 6.0, "largest_shift_A": 0.0}, "Al": {"mean_bond_A": 1.925, "shortest_bond_A": 1.919, "coordination": 6.0, "largest_shift_A": 0.0}, "Ti": {"mean_bond_A": 1.957, "shortest_bond_A": 1.933, "coordination": 6.0, "largest_shift_A": 0.0}, "O": {"largest_shift_A": 0.35}}, "framework's_bonds": {"ideal": 24, "lost": 0, "new": 0}, "valence_edge": {"over_the_mean_potential_at_the_oxygen_cores_eV": 122.45, "elements'_shares": {"O": 0.97}}, "conduction_edge": {"over_the_mean_potential_at_the_oxygen_cores_eV": 124.61, "elements'_shares": {"Ti": 0.67, "Ta": 0.29}}}, "changes": {"from": "perovskite SrTiO₃, stress-free", "1000 over the mean static permittivity": {"r²SCAN+rVV10": 8.6, "LDA": 12.7, "methods_agree_on_the_sign": "yes"}, "the permittivity between fields of ±1 MV/cm along the most polarisable axis": {"r²SCAN+rVV10": -139.4, "LDA": -114.4, "methods_agree_on_the_sign": "yes"}, "the gap, in eV": {"r²SCAN+rVV10": -0.22, "LDA": -0.13, "HSE06": -0.23, "dielectric-dependent hybrid": 0.04, "methods_agree_on_the_sign": "no"}}, "r²SCAN+rVV10_structure": {"cell_A": [[3.874, 3.874, 0.0], [3.874, -3.874, 0.0], [0.0, 0.0, -7.833]], "fractional_positions": {"Sr": "0.0000 0.0000 0.4811; 0.0000 0.0000 0.0189; 0.5000 0.5000 0.4811; 0.5000 0.5000 0.0189", "Ta": "0.0000 0.5000 0.7500", "Al": "0.0000 0.5000 0.2500", "Ti": "0.5000 0.0000 0.7500; 0.5000 0.0000 0.2500", "O": "0.0000 0.5000 0.4977; 0.0000 0.5000 0.0023; 0.2959 0.2934 0.7500; 0.5000 0.0000 0.5032; 0.2436 0.2485 0.2500; 0.5000 0.0000 0.9968; 0.2066 0.7959 0.7500; 0.2515 0.7436 0.2500; 0.7934 0.2041 0.7500; 0.7041 0.7066 0.7500; 0.7485 0.2564 0.2500; 0.7564 0.7515 0.2500"}}, "notes_on_the_results": {"doubts": ["The functionals differ more than twofold on the static permittivity along c (the most polarisable axis in PBEsol)."]}, "run_times": ["a search with the learned potential PET-MAD (20 atoms): 75 s on 16 vCPUs (Intel Xeon).", "PBEsol relaxation in VASP, 4 runs (20 atoms): 143 to 353 s each on 16 vCPUs (AMD EPYC, Intel Xeon).", "PBEsol forces on displaced atoms in VASP, 2 runs (20 atoms): 686 to 699 s each on 16 vCPUs (AMD EPYC).", "r²SCAN+rVV10 relaxation in VASP (20 atoms): 1,014 s on 16 vCPUs (AMD EPYC).", "PBEsol permittivity and Born charges by perturbation theory in VASP, 2 runs (20 atoms): 591 to 653 s each on 16 vCPUs (AMD EPYC).", "r²SCAN+rVV10 forces on displaced atoms in VASP, 2 runs (20 atoms): 540 to 574 s each on 16 vCPUs (AMD EPYC).", "r²SCAN+rVV10 relaxation under constant forces in VASP (20 atoms): 1,200 s on 16 vCPUs (AMD EPYC).", "r²SCAN+rVV10 levels on a fine mesh in VASP (20 atoms): 396 s on 16 vCPUs (AMD EPYC).", "PBEsol relaxation under constant forces in VASP (20 atoms): 353 s on 16 vCPUs (AMD EPYC).", "PBEsol levels on a fine mesh in VASP, 2 runs (20 atoms): 172 to 261 s each on 16 vCPUs (AMD EPYC).", "LDA relaxation in VASP (20 atoms): 290 s on 16 vCPUs (AMD EPYC).", "LDA forces on displaced atoms in VASP, 3 runs (20 atoms): 151 to 352 s each on 16 vCPUs (AMD EPYC, Intel Xeon).", "LDA permittivity and Born charges by perturbation theory in VASP (20 atoms): 370 s on 16 vCPUs (Intel Xeon).", "LDA relaxation under constant forces in VASP (20 atoms): 195 s on 16 vCPUs (AMD EPYC).", "LDA levels on a fine mesh in VASP (20 atoms): 210 s on 16 vCPUs (AMD EPYC).", "HSE06 single point in VASP (20 atoms): 545 s on 32 vCPUs (AMD EPYC).", "dielectric-dependent hybrid single point in VASP (20 atoms): 628 s on 32 vCPUs (Intel Xeon)."]}